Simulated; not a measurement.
{"formula": "GdCrO3", "space_group": "Pnma", "property": "electronic permittivity and Born charges", "method": {"name": "HSE06 perturbation theory, with the ions held, on the structure from r²SCAN+U (U = 1 eV on Cr), in its magnetic order and averaged over that order's domains", "program": "dft", "known_error": "In our tests of HSE06 on 15 magnetic insulators, beside four in which it gave no value or didn't finish, the electronic permittivity was typically 6% from the measured one, and no crystal's mean error was much over 10%, except in two compounds of Eu, whose values were 20 and 51% too high."}, "notes": ["The indices and the reflectance, at normal incidence, hold well below the gap and above the vibrations, and the polarisability is by Clausius and Mossotti's relation. A single permittivity is a mean over directions, and the single index and the reflectance follow from the mean electronic permittivity. The principal indices are listed lowest first, and the birefringence is their spread.", "Tensors have x along a and y in the plane of a and b, and a Born tensor is that of the atom at its site's listed position, with a row for each direction of the field. An element's sites are numbered in the structure's order.", "The structure's stability wasn't tested in HSE06.", "The remaining notes are on the crystal's structure and ground state.", "In our tests on oxides, the gap in r²SCAN with a U missed measured ones by 0.5 eV on average, and was about as often too wide as too narrow.", "r²SCAN+U can choose the wrong magnetic order, or give one to a crystal that really has none."], "caution": "The crystal's structure or ground state is in some doubt; see the notes after the results.", "structure": {"cell": {"a": 5.536, "b": 7.611, "c": 5.311}, "sites": [["Gd", "4c", 0.0607, 0.25, 0.4848], ["Cr", "4a", 0, 0, 0], ["O", "4c", 0.4705, 0.25, 0.597], ["O", "8d", 0.2019, 0.5503, 0.6986]], "relaxed_in": "r²SCAN+U (U = 1 eV on Cr)", "starting_structure": "a measured one from the Crystallography Open Database"}, "values": {"electronic_permittivity": 4.75, "refractive_index": 2.18, "principal_refractive_indices": [2.165, 2.183, 2.193], "birefringence": 0.028, "reflectance_below_the_gap": 0.138, "electronic_polarisability_Å3_per_formula_unit": 7.42, "electronic_permittivity_tensor": [[4.81, 0, 0], [0, 4.69, 0], [0, 0, 4.76]], "born_charges_e": [{"site": "Gd", "mean": 4.01, "tensor": [[4.05, 0, 0.14], [0, 3.84, 0], [0.25, 0, 4.14]]}, {"site": "Cr", "mean": 3.39, "tensor": [[3.46, -0.11, -0.01], [-0.11, 3.4, -0.1], [0.19, 0.2, 3.32]]}, {"site": "O1", "mean": -2.47, "tensor": [[-1.92, 0, -0.33], [0, -3.22, 0], [-0.31, 0, -2.27]]}, {"site": "O2", "mean": -2.46, "tensor": [[-2.79, 0.15, 0.58], [0.14, -2.01, -0.06], [0.57, -0.11, -2.59]]}]}, "ground_state": {"method": "r²SCAN+U", "program": "dft", "energy_above_hull_meV_per_atom": 0, "magnetic_order": "antiferromagnetic", "kind_of_order_is_decided_in_this_method": false}, "notes_on_the_results": {"notes": ["The remaining notes are on the crystal's structure and ground state.", "The magnetic order is undecided, since the lowest states are too close to rank with confidence."]}, "run_times": {"this_property": ["HSE06 single point (20 atoms, 24 k-points, spin-polarised): 71 s on 16 vCPUs (Intel Xeon).", "HSE06 DFPT permittivity and Born charges with their ground state (20 atoms, 24 k-points, further k-points of its own for the field's response, spin-polarised): 7.5 min on 32 vCPUs (AMD EPYC).", "Together these used 4.3 vCPU-hours."]}}